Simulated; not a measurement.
{"material": "P2₁3 PdGa(100) on Pm-3m RuAl(100)", "family": "joints between two conductors", "design": {"substrate": "RuAl", "film": "PdGa", "fit": 1}, "method": "One abrupt interface between two stoichiometric slabs in vacuum, at 0 K, with the film strained to the substrate. Indices are on the axes of each space group's standard setting. Each crystal was relaxed beforehand in r²SCAN+rVV10 in VASP. The learned potential PET-MAD ranked its faces and endings, and with D3 chose the arrangement, and but for magnetic metals and some other magnets set the film's thinning and inner displacements and each slab's far face, which DFT holds as they are. r²SCAN+rVV10 in our DFT code (PAW, 480 eV, dipole correction) relaxed up to 6 Å on each side of the interface, and the same atoms of each slab alone, for up to three pairs of endings. The values are those of the pair with the highest work of separation less the cost of its two cuts, which is the potential's less what the bare slabs gain in DFT.", "check_against_measurements": {"summary": "The works were compared with published values for 30 pairs. The 6 pairs of solid elements, whose values rest on estimated surface energies, were 0.27 J/m² off (root mean square), but the 24 of a metal on a carbide, nitride or boride, mostly measured as liquid drops and then raised by 28% (the median by which the solid metals' calculated surface energies exceed their liquids' measured surface tensions), were 1.3 J/m² too high on average, and their differences hardly beat predicting none (1.15 against 1.26 J/m²). The work functions of 41 faces, nearly all of elements, were 0.31 eV off, and 0.11 eV too low on average. Works between other compounds, and the distance, are unchecked. About a fifth of the library was added after this comparison: most of its magnets, ordered alloys and semimetals, every crystal of over 24 atoms, and those with Pr, Nd or a noble gas.", "properties": {"work of separation": {"bar": "missed, with an error in a change of 1.18 J/m², against a bar of 0.45 and 1.44 for predicting no change", "least_change_taken_as_resolved": "1.45 J/m²"}, "contact potential": {"bar": "missed, with an error in a change of 0.41 eV, against a bar of 0.30 and 0.82 for predicting no change", "least_change_taken_as_resolved": "0.45 eV"}}}, "warnings": ["Nothing tests how far the two crystals would react in time, or whether this interface could be grown. Other faces, endings or oxygen contents can give very different values."], "caution": "Some of these results are doubtful; see the notes after them.", "substrate": {"formula": "RuAl", "space_group": "Pm-3m", "lattice_lengths_A": [2.979, 2.979, 2.979], "face": "(100)", "cells_in_the_ending": 1, "outer_planes_before_relaxing": "Ru, Al at 1.5 Å, Ru at 3.0 Å", "on_the_relaxed_bare_face": "each element's outermost atom lies at a depth of 0.0 Å for Ru and 1.4 Å for Al", "bare_work_function_eV": 4.44}, "film": {"formula": "PdGa", "space_group": "P2_13", "lattice_lengths_A": [4.889, 4.889, 4.889], "face": "(100)", "cells_in_the_ending": 1, "outer_planes_before_relaxing": "PdGa, PdGa at 1.0 Å, PdGa at 2.5 Å", "on_the_relaxed_bare_face": "each element's outermost atom lies at a depth of 0.0 Å for Ga and 0.0 Å for Pd", "note": "The lattice lengths are the unstrained crystal's, and the bare levels the strained film's.", "bare_work_function_eV": 4.47}, "fit": "2 cells of PdGa(100) on 5 of RuAl(100), with [01-1] along [012], in 44.4 Å² and 80 atoms; the film is strained by −3.7% and −3.7% in the plane and +4.4% along its normal", "values": {"work_of_separation_J_per_m2": 4.62, "shortest_distance_across_A": 2.47, "contact_potential_eV": 0.03}, "standard_errors": {}, "definitions": {"work_of_separation_J_per_m2": "The energy to part the interface into two relaxed slabs, with the film still strained.", "shortest_distance_across_A": "The shortest distance between an atom of the substrate and one of the film.", "contact_potential_eV": "The film's work function less the substrate's, on the bare faces that join."}, "search": ["the learned potential PET-MAD, with D3's dispersion, relaxed 32 placings of 2 pairs of endings, and has a work of separation of 4.93 J/m² for this one", "RuAl ends, before relaxing and in one cell of its face, in Ru, Al at 1.5 Å, Ru at 3.0 Å", "PdGa ends, before relaxing and in one cell of its face, in PdGa, PdGa at 1.0 Å, PdGa at 2.5 Å", "PdGa is chiral, and the search may have laid it in either hand"], "other_endings": [], "bonding": "shortest distance across 2.47 Å (Ga–Ru, the film's atom first); contacts within 1.17 times their covalent radii and 0.7 Å of both atoms' shortest: Ga–Ru 36.1 per nm² at 2.47–2.66 Å, Pd–Ru 15.8 per nm² at 2.69–2.92 Å", "structure": {"cell_A": [[2.979, 5.957, 0.0], [-5.957, 2.979, 0.0], [0.0, 0.0, 38.4]], "symbols": "Al Ru Al Ru Al Ru Al Ru Al Ru Al Ru Al Ru Al Ru Al Ru Al Ru Al Ru Al Ru Al Ru Al Ru Al Ru Al Ru Al Ru Al Ru Al Ru Al Ru Pd Ga Ga Pd Pd Ga Ga Pd Pd Ga Ga Pd Pd Ga Ga Pd Pd Ga Ga Pd Pd Ga Ga Pd Pd Ga Ga Pd Pd Ga Ga Pd Pd Ga Ga Pd Pd Ga Ga Pd", "substrate_atoms": 40, "positions_from_the_learned_potential_A": [[-1.49, 4.47, 7.64], [-2.98, 2.98, 8.91], [-1.49, 4.47, 10.46], [-2.98, 2.98, 11.91], [-1.49, 4.47, 13.39], [-2.98, 2.98, 14.87], [-1.51, 4.47, 16.34], [-2.97, 3.04, 17.88], [-1.49, 7.45, 7.64], [-2.98, 5.96, 8.91], [-1.49, 7.45, 10.46], [-2.98, 5.96, 11.91], [-1.49, 7.45, 13.39], [-2.98, 5.96, 14.87], [-1.5, 7.46, 16.36], [-2.97, 5.9, 17.9], [-4.47, 4.47, 7.64], [-2.98, 8.93, 8.91], [-4.47, 4.47, 10.46], [-2.98, 8.94, 11.91], [-4.47, 4.47, 13.39], [-2.98, 8.93, 14.88], [-4.47, 4.45, 16.34], [2.96, 5.96, 17.89], [1.49, 4.47, 7.64], [0.0, 2.98, 8.91], [1.49, 4.47, 10.46], [0.0, 2.98, 11.91], [1.49, 4.47, 13.39], [0.0, 2.97, 14.87], [1.52, 4.46, 16.34], [0.0, 2.97, 17.77], [-1.49, 1.49, 7.64], [0.0, 5.96, 8.91], [-1.49, 1.49, 10.46], [0.0, 5.96, 11.91], [-1.49, 1.49, 13.39], [-0.0, 5.96, 14.87], [-1.5, 1.49, 16.33], [-0.0, 5.96, 17.79], [-2.8, 6.21, 30.68], [-2.93, 3.7, 30.76], [0.95, 2.42, 29.91], [-5.16, 2.89, 29.73], [-2.64, 2.75, 28.21], [-2.5, 5.32, 28.24], [-1.88, 8.0, 27.28], [-4.69, 4.54, 27.21], [-2.74, 6.16, 25.76], [-2.9, 3.57, 25.69], [0.96, 2.4, 24.74], [-5.18, 2.86, 24.73], [-2.58, 2.73, 23.36], [-2.41, 5.27, 23.08], [-1.8, 7.86, 22.35], [-4.73, 4.55, 22.34], [-3.04, 6.1, 20.79], [-4.52, 4.49, 19.37], [-1.51, 1.6, 19.24], [2.6, 5.95, 20.72], [-1.31, 1.75, 30.68], [1.53, 5.19, 30.76], [-0.54, 6.88, 29.91], [-0.69, 4.38, 29.73], [1.82, 4.24, 28.21], [-1.01, 0.85, 28.24], [-0.39, 3.53, 27.28], [-0.22, 6.03, 27.21], [-1.25, 1.69, 25.76], [1.57, 5.06, 25.69], [-0.52, 6.82, 24.72], [-0.68, 4.36, 24.7], [1.79, 4.23, 23.2], [-1.05, 0.83, 23.1], [-0.43, 3.44, 21.85], [-0.16, 6.01, 21.88], [-3.08, 2.86, 20.74], [1.32, 4.43, 19.27], [-1.47, 7.35, 19.26], [-1.23, 4.46, 19.67]], "relaxed_positions_A": [[-1.49, 4.47, 7.64], [-2.98, 2.98, 8.91], [-1.49, 4.47, 10.46], [-2.98, 2.98, 11.91], [-1.49, 4.47, 13.4], [-2.98, 2.98, 14.88], [-1.52, 4.49, 16.37], [-2.96, 3.02, 17.88], [-1.49, 7.45, 7.64], [-2.98, 5.96, 8.91], [-1.49, 7.45, 10.46], [-2.98, 5.96, 11.91], [-1.49, 7.44, 13.4], [-2.97, 5.96, 14.88], [-1.51, 7.46, 16.38], [-2.98, 5.92, 17.91], [-4.47, 4.47, 7.64], [-2.98, 8.93, 8.91], [-4.47, 4.47, 10.46], [-2.98, 8.94, 11.91], [-4.47, 4.47, 13.4], [-2.98, 8.93, 14.88], [-4.46, 4.44, 16.35], [2.95, 5.97, 17.9], [1.49, 4.47, 7.64], [0.0, 2.98, 8.91], [1.49, 4.47, 10.46], [0.0, 2.98, 11.91], [1.49, 4.47, 13.4], [0.0, 2.98, 14.89], [1.53, 4.46, 16.35], [-0.0, 2.97, 17.77], [-1.49, 1.49, 7.64], [0.0, 5.96, 8.91], [-1.49, 1.49, 10.46], [0.0, 5.96, 11.91], [-1.49, 1.49, 13.4], [-0.0, 5.95, 14.89], [-1.5, 1.49, 16.34], [0.01, 5.96, 17.82], [-2.79, 6.24, 30.73], [-2.93, 3.73, 30.8], [0.96, 2.45, 29.95], [-5.15, 2.92, 29.77], [-2.64, 2.78, 28.25], [-2.49, 5.35, 28.29], [-1.88, 8.03, 27.32], [-4.69, 4.57, 27.26], [-2.73, 6.19, 25.81], [-2.89, 3.6, 25.74], [0.96, 2.43, 24.78], [-5.2, 2.88, 24.76], [-2.58, 2.73, 23.38], [-2.43, 5.28, 23.13], [-1.81, 7.85, 22.41], [-4.75, 4.54, 22.37], [-3.02, 6.07, 20.83], [-4.5, 4.47, 19.38], [-1.48, 1.62, 19.29], [2.62, 5.92, 20.74], [-1.3, 1.78, 30.73], [1.54, 5.22, 30.8], [-0.53, 6.91, 29.95], [-0.69, 4.41, 29.77], [1.83, 4.27, 28.25], [-1.01, 0.88, 28.29], [-0.39, 3.56, 27.32], [-0.22, 6.06, 27.26], [-1.24, 1.72, 25.81], [1.58, 5.09, 25.74], [-0.52, 6.86, 24.8], [-0.69, 4.4, 24.71], [1.76, 4.23, 23.21], [-1.08, 0.81, 23.12], [-0.45, 3.46, 21.92], [-0.15, 6.03, 21.83], [-3.09, 2.86, 20.77], [1.33, 4.4, 19.3], [-1.48, 7.36, 19.28], [-1.22, 4.42, 19.68]], "largest_force_eV_per_A": 0.015}, "notes_on_the_results": {"warnings": ["The joined cell has rearranged, moving an atom of Ga in PdGa by 2.6 Å, and another search could end elsewhere.", "The crystals have begun to react or mix, and the values include that. These atoms have lost at least half of their shortest bonds to their own crystal, and are bonded to the other: 1 Ga of PdGa (from Pd to Ru)."]}, "run_times": ["structure search with the learned potential PET-MAD and D3 (80 atoms): 170 s on 16 vCPUs (Intel Xeon).", "r²SCAN+rVV10 relaxation of a slab in our DFT code, 3 runs (40 to 80 atoms): 71 to 281 s each on 16 vCPUs (AMD EPYC, Intel Xeon).", "r²SCAN+rVV10 single point of a slab in our DFT code, 3 runs (40 to 80 atoms): 50 to 207 s each on 16 vCPUs (AMD EPYC, Intel Xeon)."]}